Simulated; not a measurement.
{"material": "amorphous SiO₂/largely crystalline HfO₂ with an oxide layer of 50% Al and 50% Mg", "family": "dipole layers between amorphous silica and largely crystalline hafnia", "design": {"dopant": "Al", "codopant": "Mg", "share": 50}, "added_cations_1e14_per_cm2": {"Al": 3.63, "Mg": 3.63}, "method": "Learned potentials made this structure. NEP89 quenched the two films, and PET-MAD relaxed them, and then, with every mass set to 25 u, melted the middle of the stack at 5000 K, held it at 3200 K for 4.5 ps, cooled it to 1400 K in 9 ps and then to 100 K, and relaxed it. r²SCAN at 500 eV (PAW, Γ point, dipole correction) then relaxed it for up to 12 steps, towards 0.12 eV/Å. Atoms tagged 0 stayed where the potentials put them, and those tagged 2 moved as one body. The undoped stacks' and crystalline oxides' values were calculated beforehand in the DFT code, with the same PAW files. A threshold shift is the vacuum step of a blank, which is the same stack with a layer of HfO₂, less this stack's.", "check_against_measurements": "This method missed its check: for six elements, differences between mean shifts were 0.32 V off, where 0.25 was allowed and predicting no change gives 0.44. That supports a large change's direction, and not its size. The other quantities are unchecked. Measured with Al alone, in other stacks: +40 mV for each 10¹⁴/cm² (Suarez-Segovia et al., IEEE Electron Device Letters), and +0.12 V for 0.56 nm of its oxide (Zheng et al., IEEE Transactions on Electron Devices, 2022).", "limits": "There is no silicon channel, gate metal or fixed charge, and the layer was put at the interface by hand. The potentials have no explicit long-range electrostatics. PET-MAD's energies favour large dipoles more than r²SCAN's do, so it probably exaggerates differences between layers. The slab's free faces can set its gap. The melt's height is fixed by an assumed volume for each oxide, which the added thickness mostly repeats.", "note": "This is one small glass. Its step scatters from glass to glass by 0.6 to 1.2 V, depending on the layer, so only the mean of many is a prediction. A state's shares are as the DFT code divides it among the atoms, and another division would give other shares.", "zero_of_the_shifts": "The blank only adds HfO₂ to HfO₂, which should shift nothing, yet its vacuum step lies 0.26 ± 0.05 V from that of the stack with no layer, for an unknown cause. So the zero of these shifts is unsure by about that much, and those from the blank were mostly more negative than the measured ones.", "threshold_shift_of_all_cells_V": {"mean": -0.264, "standard_error": 0.083, "cells": 128, "mean_from_the_stack_with_no_layer": 0.0}, "r2SCAN": {"vacuum_step_hafnia_less_silica_eV": -1.788, "slab_gap_eV": 3.708, "highest_filled_state_shares": {"O": 0.95, "Si": 0.04, "Hf": 0.0, "Al": 0.0, "Mg": 0.01}, "lowest_empty_state_shares": {"O": 0.4, "Si": 0.0, "Hf": 0.6, "Al": 0.0, "Mg": 0.0}, "threshold_shift_V": 0.82, "largest_force_left_eV_per_angstrom": 0.07, "dopants": {"Al": {"effective_coordination_number": 3.97, "oxygen_bond_angstrom": 1.78, "share_of_its_oxygens_on_Si": 0.62, "share_of_its_oxygens_on_Hf": 0.44}, "Mg": {"effective_coordination_number": 3.81, "oxygen_bond_angstrom": 2.007, "share_of_its_oxygens_on_Si": 0.69, "share_of_its_oxygens_on_Hf": 0.38}}, "Si_O_Si_bridges": 39, "oxygens_on_one_Si": 18, "O_O_bonds": 0}, "structure_from_the_learned_potentials": {"cell_angstrom": [10.5, 10.5, 29.0], "elements": "O O O Si O O Si O O Si Si Si O O Si Si O Si O Si O Si Si Si O O Si O Si O O O Si Si O O Si O O Si O O Si O O O O O O O O O O Si O Si Si O O Si O O O O O O O O Si O O O O Hf Hf O O O O O O O O Hf Hf O O Hf O O O Hf O O O O Hf Hf O O O O Hf O Hf O O O Hf O Hf Hf O O O O O Hf Hf Hf O O O Hf Hf O O Hf O Hf O O O Hf O Hf O O O O Hf O Hf O O O O Al Mg O O O O Mg Mg O Al O O Al Al Mg", "tags": "011011110011110001000010000011011101011110111101000011001110011110001010212112212221211212111111112222111222212212111221122122111222221121122211111111111111111111", "positions_angstrom": [[9.99, 1.163, 5.69], [6.098, 1.366, 13.514], [7.582, 7.371, 13.846], [6.334, 0.602, 7.48], [10.209, 7.995, 9.673], [9.498, 3.055, 12.235], [0.743, 3.232, 15.021], [10.126, 8.454, 12.264], [8.33, 4.993, 8.182], [7.31, 4.896, 9.446], [1.352, 2.657, 9.055], [5.654, 7.624, 10.11], [8.47, 10.406, 11.012], [0.951, 3.126, 10.624], [10.016, 8.405, 8.07], [2.273, 7.023, 7.3], [2.165, 5.665, 6.402], [8.956, 4.552, 11.864], [5.89, 4.426, 8.766], [10.462, 2.546, 6.479], [2.137, 4.033, 8.471], [7.879, 7.685, 6.256], [4.698, 4.152, 13.463], [8.198, 4.75, 6.565], [9.816, 9.944, 7.569], [5.176, 10.099, 6.928], [4.969, 8.501, 7.15], [7.59, 0.715, 6.461], [5.386, 1.666, 14.984], [7.903, 4.159, 10.706], [8.616, 7.689, 7.694], [4.68, 3.146, 14.751], [0.504, 2.441, 12.022], [10.499, 7.347, 11.138], [2.608, 6.528, 8.825], [0.55, 0.817, 11.88], [9.007, 10.452, 6.244], [4.964, 3.266, 12.142], [1.654, 6.986, 11.272], [6.993, 10.36, 10.446], [6.147, 1.143, 10.955], [3.49, 7.952, 6.705], [7.217, 5.834, 14.05], [9.828, 5.857, 11.396], [2.289, 1.41, 9.176], [4.373, 0.506, 15.385], [8.546, 9.016, 5.493], [1.149, 2.912, 13.461], [6.987, 0.029, 8.844], [0.841, 7.789, 7.349], [8.214, 6.169, 5.722], [1.482, 3.083, 6.118], [6.744, 6.416, 9.997], [1.454, 7.878, 15.806], [6.249, 7.796, 6.412], [5.566, 3.624, 7.367], [2.769, 7.536, 10.094], [8.276, 4.921, 13.265], [3.758, 0.875, 12.082], [2.477, 4.132, 6.886], [10.492, 2.224, 8.062], [8.99, 0.016, 13.812], [6.304, 8.908, 10.853], [4.21, 7.154, 10.932], [10.384, 8.069, 15.465], [5.664, 2.043, 7.68], [4.088, 3.887, 6.739], [4.992, 8.235, 8.738], [5.143, 1.608, 12.121], [6.736, 4.058, 6.318], [2.532, 9.069, 9.991], [9.41, 3.754, 6.135], [3.62, 0.373, 21.494], [9.113, 0.058, 19.417], [2.207, 5.63, 21.978], [7.719, 8.999, 19.8], [2.439, 9.069, 19.765], [8.828, 2.132, 23.458], [8.83, 9.127, 23.459], [7.851, 0.373, 17.978], [1.092, 0.381, 21.693], [6.343, 3.882, 21.694], [0.77, 9.131, 23.505], [5.865, 5.581, 17.268], [10.124, 0.38, 23.085], [1.236, 2.056, 15.996], [7.098, 7.193, 17.935], [2.208, 9.13, 21.979], [2.607, 2.156, 19.841], [8.829, 5.632, 23.46], [10.249, 5.756, 19.8], [8.95, 4.054, 19.437], [7.911, 3.713, 17.664], [2.305, 7.16, 14.585], [4.476, 8.53, 17.421], [3.319, 5.016, 13.551], [3.872, 7.675, 19.359], [6.623, 2.089, 18.094], [8.871, 7.375, 21.501], [3.578, 9.128, 23.452], [8.872, 0.376, 21.502], [0.769, 2.131, 23.506], [8.659, 8.75, 14.768], [5.198, 2.19, 19.685], [1.07, 5.383, 18.288], [6.344, 0.383, 21.693], [3.618, 3.877, 21.495], [1.09, 3.88, 21.69], [4.871, 7.38, 23.08], [9.578, 5.752, 17.443], [7.46, 9.131, 21.986], [2.206, 2.131, 21.978], [5.113, 9.162, 19.78], [6.017, 2.13, 23.507], [2.46, 5.72, 19.807], [4.373, 5.804, 16.09], [0.132, 3.498, 18.461], [4.871, 0.379, 23.079], [10.124, 3.88, 23.084], [1.556, 2.129, 17.959], [7.992, 2.178, 19.794], [1.093, 7.38, 21.692], [6.344, 7.382, 21.695], [3.973, 3.969, 19.366], [4.871, 3.88, 23.079], [6.018, 5.63, 23.507], [7.646, 5.53, 19.885], [6.513, 9.191, 17.948], [6.732, 1.906, 15.89], [7.458, 2.131, 21.985], [3.576, 2.128, 23.449], [3.578, 5.632, 23.45], [0.771, 5.629, 23.505], [10.123, 7.379, 23.084], [2.598, 3.953, 17.917], [8.8, 7.165, 19.228], [3.62, 7.376, 21.494], [2.061, 9.3, 16.273], [10.034, 8.752, 18.813], [8.868, 3.879, 21.502], [7.459, 5.631, 21.987], [6.018, 9.132, 23.506], [4.091, 0.503, 19.504], [5.336, 3.715, 17.773], [9.57, 3.364, 15.259], [0.278, 0.748, 18.638], [1.385, 4.637, 15.545], [3.708, 9.997, 16.633], [8.194, 1.754, 14.462], [5.77, 5.388, 13.514], [1.733, 6.92, 17.128], [7.378, 5.366, 15.629], [4.855, 5.88, 19.026], [2.542, 0.331, 10.695], [1.261, 9.534, 18.239], [2.852, 0.485, 17.881], [9.702, 10.19, 12.167], [5.357, 0.436, 17.837], [7.376, 9.166, 16.099], [2.866, 5.547, 15.25], [8.808, 4.558, 16.392], [2.987, 6.74, 12.721]]}, "structure_after_r2SCAN": {"cell_angstrom": [10.5, 10.5, 29.0], "elements": "O O O Si O O Si O O Si Si Si O O Si Si O Si O Si O Si Si Si O O Si O Si O O O Si Si O O Si O O Si O O Si O O O O O O O O O O Si O Si Si O O Si O O O O O O O O Si O O O O Hf Hf O O O O O O O O Hf Hf O O Hf O O O Hf O O O O Hf Hf O O O O Hf O Hf O O O Hf O Hf Hf O O O O O Hf Hf Hf O O O Hf Hf O O Hf O Hf O O O Hf O Hf O O O O Hf O Hf O O O O Al Mg O O O O Mg Mg O Al O O Al Al Mg", "tags": "011011110011110001000010000011011101011110111101000011001110011110001010212112212221211212111111112222111222212212111221122122111222221121122211111111111111111111", "positions_angstrom": [[9.99, 1.163, 5.69], [6.206, 1.308, 13.404], [7.632, 7.272, 13.727], [6.334, 0.602, 7.48], [10.223, 7.98, 9.664], [9.539, 2.938, 12.151], [0.876, 3.128, 14.91], [10.127, 8.367, 12.248], [8.33, 4.993, 8.182], [7.31, 4.896, 9.446], [1.376, 2.638, 9.014], [5.679, 7.627, 10.098], [8.563, 10.327, 10.921], [0.987, 3.101, 10.573], [10.016, 8.405, 8.07], [2.273, 7.023, 7.3], [2.165, 5.665, 6.402], [9.044, 4.463, 11.784], [5.89, 4.426, 8.766], [10.462, 2.546, 6.479], [2.137, 4.033, 8.471], [7.879, 7.685, 6.256], [4.791, 4.044, 13.381], [8.198, 4.75, 6.565], [9.816, 9.944, 7.569], [5.176, 10.099, 6.928], [4.969, 8.501, 7.15], [7.59, 0.715, 6.461], [5.515, 1.575, 14.878], [7.917, 4.127, 10.684], [8.616, 7.689, 7.694], [4.781, 3.042, 14.671], [0.564, 2.369, 11.942], [10.534, 7.282, 11.098], [2.608, 6.528, 8.825], [0.645, 0.749, 11.782], [9.007, 10.452, 6.244], [4.989, 3.174, 12.047], [1.691, 6.974, 11.248], [7.062, 10.328, 10.423], [6.272, 1.144, 10.907], [3.49, 7.952, 6.705], [7.335, 5.727, 13.948], [9.912, 5.765, 11.29], [2.34, 1.414, 9.109], [4.528, 0.389, 15.244], [8.546, 9.016, 5.493], [1.252, 2.862, 13.339], [6.987, 0.029, 8.844], [0.841, 7.789, 7.349], [8.214, 6.169, 5.722], [1.482, 3.083, 6.118], [6.759, 6.411, 10.0], [1.568, 7.781, 15.66], [6.249, 7.796, 6.412], [5.566, 3.624, 7.367], [2.789, 7.542, 10.074], [8.46, 4.855, 13.216], [3.862, 0.754, 11.994], [2.477, 4.132, 6.886], [10.492, 2.224, 8.062], [9.104, -0.039, 13.7], [6.338, 8.901, 10.848], [4.234, 7.158, 10.911], [10.501, 7.971, 15.323], [5.664, 2.043, 7.68], [4.088, 3.887, 6.739], [4.992, 8.235, 8.738], [5.218, 1.534, 12.039], [6.736, 4.058, 6.318], [2.53, 9.061, 9.952], [9.41, 3.754, 6.135], [3.872, 0.235, 21.314], [9.312, -0.059, 19.233], [2.46, 5.492, 21.799], [7.943, 8.878, 19.62], [2.656, 8.934, 19.598], [9.08, 1.993, 23.279], [9.082, 8.989, 23.28], [8.067, 0.253, 17.784], [1.344, 0.242, 21.514], [6.596, 3.743, 21.514], [1.022, 8.993, 23.326], [6.021, 5.499, 17.116], [10.376, 0.241, 22.906], [1.391, 1.928, 15.838], [7.289, 7.084, 17.769], [2.46, 8.992, 21.799], [2.835, 2.025, 19.661], [9.081, 5.493, 23.281], [10.478, 5.626, 19.618], [9.18, 3.92, 19.264], [8.15, 3.542, 17.505], [2.403, 7.049, 14.45], [4.673, 8.408, 17.247], [3.432, 4.925, 13.471], [4.095, 7.556, 19.193], [6.834, 1.968, 17.941], [9.124, 7.236, 21.322], [3.83, 8.99, 23.272], [9.124, 0.237, 21.323], [1.022, 1.993, 23.327], [8.803, 8.645, 14.558], [5.421, 2.065, 19.521], [1.286, 5.234, 18.109], [6.596, 0.244, 21.514], [3.871, 3.739, 21.316], [1.343, 3.742, 21.511], [5.124, 7.242, 22.901], [9.747, 5.621, 17.299], [7.712, 8.993, 21.807], [2.458, 1.993, 21.798], [5.336, 9.031, 19.604], [6.27, 1.992, 23.327], [2.68, 5.555, 19.624], [4.502, 5.718, 15.971], [0.358, 3.366, 18.29], [5.123, 0.241, 22.899], [10.376, 3.741, 22.905], [1.768, 1.99, 17.79], [8.224, 2.027, 19.628], [1.345, 7.241, 21.513], [6.597, 7.243, 21.516], [4.186, 3.841, 19.189], [5.124, 3.742, 22.9], [6.27, 5.492, 23.328], [7.877, 5.396, 19.701], [6.732, 9.076, 17.765], [6.876, 1.814, 15.755], [7.71, 1.993, 21.806], [3.829, 1.99, 23.269], [3.831, 5.493, 23.271], [1.024, 5.491, 23.326], [10.376, 7.241, 22.905], [2.828, 3.803, 17.726], [9.022, 7.035, 19.029], [3.873, 7.238, 21.314], [2.22, 9.183, 16.109], [10.233, 8.628, 18.607], [9.121, 3.74, 21.323], [7.711, 5.493, 21.808], [6.27, 8.994, 23.327], [4.311, 0.376, 19.324], [5.567, 3.622, 17.619], [9.713, 3.248, 15.129], [0.497, 0.623, 18.504], [1.509, 4.531, 15.46], [3.878, 9.849, 16.46], [8.316, 1.689, 14.325], [5.913, 5.23, 13.401], [1.879, 6.805, 16.96], [7.514, 5.251, 15.52], [5.072, 5.764, 18.895], [2.6, 0.323, 10.614], [1.461, 9.412, 18.093], [3.055, 0.343, 17.713], [9.796, 10.128, 12.069], [5.569, 0.314, 17.675], [7.556, 9.058, 15.912], [2.982, 5.465, 15.161], [8.968, 4.45, 16.243], [3.083, 6.644, 12.63]]}, "run_times": ["melt and quench of 2 cells with the learned potential PET-MAD, 64 runs (162 atoms): 2,383 to 5,736 s each on 4 vCPUs (AMD EPYC, Intel Xeon).", "r²SCAN relaxation, 128 runs (162 atoms): 90 to 1,083 s each on 16 vCPUs (AMD EPYC, Intel Xeon).", "HSE06 single point, 4 runs (162 atoms): 473 to 665 s each on 16 vCPUs (AMD EPYC, Intel Xeon)."]}